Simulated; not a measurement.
{"formula": "Zr3Co8Ni", "space_group": "R3m", "property": "electric field gradients and quadrupole couplings", "method": {"name": "r²SCAN", "program": "our DFT code", "known_error": "In our tests on 74 crystals, none a known magnet or with a U, 83 quadrupole couplings lay typically 10% from the measured ones, but small ones can be far off, and in four salts with nearly degenerate d orbitals Fe's Mössbauer splittings were mostly 1.6 to 3 times too large."}, "notes": ["The gradients are for atoms at rest. Vzz is the tensor's principal value of largest size. A coupling is the size of eQVzz/h, for the isotope's tabulated quadrupole moment Q (Stone, IAEA, INDC(NDS)-0833, 2021). A site's number counts its element's sites in the structure's order.", "The gradient at Ni is less sure than the known error says. In our repeats of gradients over 0.3 × 10²¹ V/m² that passed our other checks, our DFT code's and VASP's sizes differed by over a quarter at 17 of 48 sites of Ni and 12 of 44 of Ir, against 4% of all others.", "The gradients are those of the magnetic state, whose order, uneven filling of the orbitals or slight distortion can give a site a gradient or an asymmetry that the structure's symmetry forbids. Where it makes a site's atoms differ, the largest is given. An NQR line leaves out the hyperfine field of that order, which would split it.", "The remaining notes are on the crystal's structure and ground state.", "r²SCAN puts the magnetic metals Cr, Fe and Co too low in energy beside many of their compounds, so one that has been made can seem unstable, most of all where that element is among its competing phases.", "r²SCAN can give a metal moments that are too large, or that the real one lacks, and can choose the wrong order."], "caution": "Some of these results are doubtful; see the notes after them.", "values": {"sites": {"Zr1": {"Vzz_1e21_V_per_m2": 1.83, "asymmetry": 0.0, "isotope": "91Zr", "quadrupole_coupling_size_MHz": 7.78, "highest_NQR_line_MHz": 2.33}, "Zr2": {"Vzz_1e21_V_per_m2": -0.92, "asymmetry": 0.0, "isotope": "91Zr", "quadrupole_coupling_size_MHz": 3.91, "highest_NQR_line_MHz": 1.17}, "Zr3": {"Vzz_1e21_V_per_m2": 1.6, "asymmetry": 0.0, "isotope": "91Zr", "quadrupole_coupling_size_MHz": 6.79, "highest_NQR_line_MHz": 2.04}, "Co1": {"Vzz_1e21_V_per_m2": -1.78, "asymmetry": 0.0, "Vzz_axis": "along c", "isotope": "59Co", "quadrupole_coupling_size_MHz": 18.0, "highest_NQR_line_MHz": 3.87}, "Co2": {"Vzz_1e21_V_per_m2": -3.99, "asymmetry": 0.0, "Vzz_axis": "along c", "isotope": "59Co", "quadrupole_coupling_size_MHz": 40.5, "highest_NQR_line_MHz": 8.69}, "Co3": {"Vzz_1e21_V_per_m2": 3.22, "asymmetry": 0.96, "Vzz_axis": "at 59° to its shortest bond (to Co)", "isotope": "59Co", "quadrupole_coupling_size_MHz": 32.7, "highest_NQR_line_MHz": 6.31}, "Co4": {"Vzz_1e21_V_per_m2": -4.25, "asymmetry": 0.28, "Vzz_axis": "at right angles to c", "isotope": "59Co", "quadrupole_coupling_size_MHz": 43.2, "highest_NQR_line_MHz": 9.18}, "Ni": {"Vzz_1e21_V_per_m2": -0.14, "asymmetry": 0.0, "isotope": "61Ni", "quadrupole_coupling_size_MHz": 0.547, "highest_NQR_line_MHz": 0.274}}}, "structure": {"cell": {"a": 4.84, "c": 23.574}, "sites": [["Zr", "3a", 0, 0, 0], ["Zr", "3a", 0, 0, 0.1304], ["Zr", "3a", 0, 0, 0.5176], ["Co", "3a", 0, 0, 0.3197], ["Co", "3a", 0, 0, 0.8185], ["Co", "9b", 0.1673, 0.8327, 0.4011], ["Co", "9b", 0.1692, 0.8308, 0.9036], ["Ni", "3a", 0, 0, 0.6362]], "relaxed_in": "r²SCAN", "starting_structure": "a calculated one from the Alexandria database"}, "ground_state": {"method": "r²SCAN", "program": "our DFT code", "energy_above_hull_meV_per_atom": 67, "magnetic_order": "ferromagnetic"}, "notes_on_the_results": {"notes": ["By Löwdin's projections, Co2's d orbitals hold 7.78 electrons, and dxy + dx²−y² − (dxz + dyz)/2 − dz² is +0.04, with z along the axis of Vzz; Co3's d orbitals hold 7.78 electrons, and dxy + dx²−y² − (dxz + dyz)/2 − dz² is +0.04, with z along the axis of Vzz; Co4's d orbitals hold 7.80 electrons, and dxy + dx²−y² − (dxz + dyz)/2 − dz² is +0.01, with z along the axis of Vzz. These counts move charge from anions to cations, so they compare only between sites with like neighbours, and to about 0.03 electron. A positive imbalance makes Vzz more positive, but uneven p orbitals, which aren't counted, often outweigh it.", "At Zr1, Zr2, Zr3 and Ni, a coarser mesh of k-points may change the gradient by up to a quarter, or by 0.04 × 10²¹ V/m² where it is small.", "Where the asymmetry is near 1, Vzz's sign and axis say little."]}, "run_times": {"this_property": ["Our DFT code, r²SCAN single point with electric field gradients, 2 runs (12 atoms, spin-polarised): 98 s (500 k-points) and 3.5 min (1,323 k-points) on 16 vCPUs (Intel Xeon).", "Our DFT code, r²SCAN single point (12 atoms, 784 k-points, spin-polarised): 1.9 min on 16 vCPUs (Intel Xeon).", "Together these used 1.9 vCPU-hours."]}}